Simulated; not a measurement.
{"defect": "N in place of O", "place": "2.6 Å into the amorphous In₃GaZn₂O₈ from interface 1, amorphous In₃GaZn₂O₈ under amorphous HfO₂", "stack": "amorphous HfO₂ on amorphous In₃GaZn₂O₈", "series": ["N on the O site in a stack of amorphous HfO₂ on amorphous In₃GaZn₂O₈, by its depth at interface 1, amorphous In₃GaZn₂O₈ under amorphous HfO₂"], "model": "The clean cell has 260 atoms and is 11.0 × 11.0 Å in the plane. It repeats 14 Å of amorphous In₃GaZn₂O₈ and 12 Å of amorphous HfO₂, with no vacuum. The periodic stack has 14 Å of amorphous In₃GaZn₂O₈ and 12 Å of amorphous HfO₂, with two abrupt interfaces and no hydrogen. Both glasses were melted and quenched together, with walls to keep their cations from mixing, on the learned potential NEP89, and then annealed on the learned potential PET-MAD, while a restraint kept the layers from polarising along the normal. This one was chosen from 8 that r²SCAN relaxed, by their energies, gaps, built-in fields and odd coordinations. It was quenched as InGaZnO₄, and In then replaced half of the Ga, evenly in depth and on the sites with more neighbours. r²SCAN aged it by keeping whichever of 812 local disturbances lowered it, and relaxed its atoms and its period at a fixed area. The glass rearranged on that replacement, with atoms moving by up to 2.3 Å, so a site may have other neighbours than in the InGaZnO₄ stack. The disorder of so small a cell leaves a built-in field of about 0.4 V/nm in the amorphous In₃GaZn₂O₈, in r²SCAN. It is one model of many possible local structures.", "method": "Plane-wave PAW DFT in our DFT code, with waves that fade out about a cutoff of 510 eV and end at 561, the one k-point (¼, ¼, ¼) and 0.01 eV of Gaussian smearing. The meta-GGA r²SCAN and the screened hybrid HSE06 each relaxed all the atoms, at a fixed lattice. The learned potential PET-MAD, which knows no charge, relaxed 44 starts near this site and proposed 17 forms. Rough neutral single points, and then the relaxed states' orbitals, suggested which charges could be stable with the Fermi level between about -0.2 and 2.5 eV on HSE06's scale below. No charge past ±4 was tried, nor past ±2 in a cell that differs from the clean one only by an O atom or an added H. This case is an exception, as its search went on to +5. r²SCAN relaxed the likeliest forms, and some that were built by rule, with the charge +5, +4, +3, +2, +1, 0 or −1. In each charge that it held, it also relaxed any new form among the lowest two that another learned potential found from those forms and 32 or more distortions. That search had two rounds, whose starts and forms are counted together, repeats included. The second had more and other distortions, and handed up to twice as many forms to r²SCAN. HSE06 relaxed the lowest of them and further starts, with the charge +5, +4, +3, +2, +1, 0 or −1. Each charge's lowest state was then solved again, in every functional, with a free spin and a search for lower electronic states. A charge counts only if it stays at the defect. Its periodic images are removed by this study's own solution of Komsa and Pasquarello's model, with a Gaussian charge and a fitted dipole between layers of calculated permittivity, lined up at the far atoms. As a check, HSE06 relaxed each state again in a cell of twice the area, without that search. A layer's band edges are calculated apart, in the same functional on a k-mesh, and lined up by the potential at its inner atoms. They are the bulk material's, and lack a thin layer's confinement, though a monolayer's are those of the lone sheet. A crystal's have r²SCAN's shift from spin–orbit coupling, which nothing else has, and a glass's lie in the tails of its bands. No energy has vibrations or temperature.", "known_errors": "Against 10 measured levels of dangling bonds at Si and SiC under SiO₂, HSE06 was 0.58 eV off on average (28% of the gap). That failed our check, as it did no better between like cases than predicting no change. On Si its +1/0 levels were on average 0.31 eV too low (28%), and its 0/−1 levels 0.13 eV too high (12%). On SiC those of a C adatom over a second-layer C, which may not be the measured centre, were 2.01 eV too high (62%). Against 46 measured levels of main-group defects in bulk crystals, placed in the middle of such stacks' channels, HSE06 gave a value for 43, and was 0.13 eV off on average (7% of the gap). That missed our marks, but beat predicting no change between like cases. Against 24 measured levels of transition metals placed likewise, HSE06 was 0.18 eV off on average (13% of the gap). That passed our check. Against 9 measured levels in insulators, which are less surely assigned, HSE06 gave a value for 7, and was 0.54 eV off on average (8% of the insulator's calculated gap), mostly too low. That missed our marks, but beat predicting no change between like cases. Against 36 measured valence offsets at insulators, HSE06 was 0.73 eV off on average (36% of their size), mostly too low. That missed our marks, but beat predicting no change between like cases. HSE06's isotropic hyperfine couplings were a median of 22% from 9 measured ones. That missed our marks, but beat predicting no change between like cases. A 4×4 k-mesh moved r²SCAN's formation energies of seven defects by up to 0.03 eV (about 1%) in a stack on Si that is 12 Å wide, and a Si vacancy's by 0.18 eV (about 5%) in one of 11 Å. The search for forms had one round unless the method says two, and it can miss a lower one, above all in a glass. After one round, a harder search put some charge over 0.1 eV lower in r²SCAN in 18 of 70 random defects, by 0.55 eV on average (19% of those formation energies) and up to 1.3. After two, a third round did so in 8 of 50 others, by 0.47 eV on average (23% of those formation energies) and up to 1.0. A state with fewer than two unpaired electrons had our DFT code's light search for lower electronic states, and its standard one lowered none of 180 such states. In 139 defects, VASP's r²SCAN levels on the same structures differed by 0.02 eV on average (0.8% of the first layer's HSE06 gap).", "notes": ["In HSE06 these atoms have left their sites in the clean stack, by up to 3.1 Å: in charge +5, N261, O113, O121, O209 and O250; in charge +4 and +3, N261, O113, O121 and O209; in charge +2, O209; in charge +1, N261. The energies and levels of such a charge include that rearrangement.", "In HSE06's charge +5, +4 and +3 the stack has rebonded well beyond the defect, and an atom over 5 Å away has moved by over 1 Å. Its energy and levels include that rearrangement.", "A cell of twice the area moves HSE06's energy of charge +5 by +0.25 eV, +4 by +0.47 eV and +3 by +0.41 eV, so the values aren't converged to better than that.", "A level within about 1 eV of an edge of amorphous In₃GaZn₂O₈ may be that of a carrier which the glass traps by itself, beside the defect.", "In charge +5 it lies 1.1 Å into the amorphous In₃GaZn₂O₈ from interface 1, amorphous In₃GaZn₂O₈ under amorphous HfO₂.", "In charge +4 it lies 1.2 Å into the amorphous In₃GaZn₂O₈ from interface 1, amorphous In₃GaZn₂O₈ under amorphous HfO₂.", "In charge +3 it lies 1.0 Å into the amorphous In₃GaZn₂O₈ from interface 1, amorphous In₃GaZn₂O₈ under amorphous HfO₂."], "conventions": "Edges, levels and orbitals count from each functional's own valence edge of amorphous In₃GaZn₂O₈, where that layer comes nearest to the defect. A formation energy has the Fermi level there, and exchanges atoms with N₂ molecules and O₂ molecules. Atoms keep their numbers in the clean stack. The near atoms' places count from the defect's centre, with z across the layers. Each is at its periodic image nearest that, so a bond may cross the cell's edge. An IAO charge is an atom's charge in our DFT code's intrinsic atomic orbitals. A distortion includes any shift of whole layers against each other, which so small a cell can exaggerate.", "the_site_in_the_clean_stack_in_HSE06": {"atoms": [{"atom": "O114", "bonds_angstrom": ["Zn 1.943", "In 2.128", "In 2.180", "In 2.185"], "bond_angles_degrees": [94.2, 95.5, 97.1, 99.9, 104.8, 153.1], "iao_charge": -0.96}]}, "band_edges_eV": {"HSE06": {"amorphous In₃GaZn₂O₈": {"valence": 0.0, "conduction": 2.26}, "amorphous HfO₂": {"valence": -0.31, "conduction": 5.24}}, "HISS": {"amorphous In₃GaZn₂O₈": {"valence": 0.0, "conduction": 3.19}, "amorphous HfO₂": {"valence": -0.36, "conduction": 6.0}}, "TASK": {"amorphous In₃GaZn₂O₈": {"valence": 0.0, "conduction": 2.07}, "amorphous HfO₂": {"valence": -0.48, "conduction": 4.83}}, "r²SCAN": {"amorphous In₃GaZn₂O₈": {"valence": 0.0, "conduction": 1.18}, "amorphous HfO₂": {"valence": -0.41, "conduction": 4.03}}}, "lowest held charges as the Fermi level rises through the gap of amorphous In₃GaZn₂O₈": {"HSE06": ["+5", "+4", "−1"], "HISS": ["+5", "+4", "−1"], "TASK": ["+5", "+4", "−1"], "r²SCAN": ["+5", "+4", "−1"]}, "charge_transition_levels": [{"charges": "+5/+4", "eV": {"HSE06": 1.74, "HISS": 2.19, "TASK": 0.75, "r²SCAN": 0.6}, "against amorphous In₃GaZn₂O₈": {"in the gap": ["HSE06", "HISS", "TASK", "r²SCAN"]}, "in_HSE06": {"both_charges_can_be_the_lowest": true, "mass_weighted_distortion_angstrom_root_u": 13.0, "note": "The two charges differ in their bonds, so the distortion and any relaxation energy include that rebonding, which may have a barrier.", "note_on_the_distortion": "Its largest move is O250's, about 7 Å from the defect, and may be a rearrangement of the stack's own. The atoms within 5 Å of the defect give 7.8 Å√u.", "from the edges of amorphous In₃GaZn₂O₈, eV": {"over_valence": 1.74, "under_conduction": 0.53}, "from the edges of amorphous HfO₂, eV": {"over_valence": 2.05, "under_conduction": 3.5}, "at the fixed atoms of charge +4": {"vertical_level_eV": -0.14, "relaxation_energy_eV": 1.88}, "eV in a cell of twice the area": 1.95}}, {"charges": "+4/+3", "eV": {"HSE06": 2.08, "HISS": 2.65, "TASK": 1.12, "r²SCAN": 1.12}, "against amorphous In₃GaZn₂O₈": {"in the gap": ["HSE06", "HISS", "TASK", "r²SCAN"]}, "in_HSE06": {"both_charges_can_be_the_lowest": false, "mass_weighted_distortion_angstrom_root_u": 7.1, "note": "The two charges differ in their bonds, so the distortion and any relaxation energy include that rebonding, which may have a barrier.", "from the edges of amorphous In₃GaZn₂O₈, eV": {"over_valence": 2.08, "under_conduction": 0.18}, "from the edges of amorphous HfO₂, eV": {"over_valence": 2.39, "under_conduction": 3.16}, "at the fixed atoms of charge +3": {"vertical_level_eV": 0.61, "relaxation_energy_eV": 1.47}, "eV in a cell of twice the area": 2.03}}, {"charges": "+4/−1", "eV": {"HSE06": 1.79, "HISS": 2.3, "TASK": 0.78, "r²SCAN": 0.84}, "against amorphous In₃GaZn₂O₈": {"in the gap": ["HSE06", "HISS", "TASK", "r²SCAN"]}, "in_HSE06": {"both_charges_can_be_the_lowest": true, "mass_weighted_distortion_angstrom_root_u": 29.7, "note": "The two charges differ in their bonds, so the distortion and any relaxation energy include that rebonding, which may have a barrier.", "from the edges of amorphous In₃GaZn₂O₈, eV": {"over_valence": 1.79, "under_conduction": 0.48}, "from the edges of amorphous HfO₂, eV": {"over_valence": 2.1, "under_conduction": 3.46}, "eV in a cell of twice the area": 1.68}}, {"charges": "+3/+2", "eV": {"HSE06": 2.2, "HISS": 2.64, "TASK": 1.14, "r²SCAN": 1.24}, "against amorphous In₃GaZn₂O₈": {"in the gap": ["HSE06", "HISS", "TASK"], "over the conduction edge": ["r²SCAN"]}, "in_HSE06": {"both_charges_can_be_the_lowest": false, "mass_weighted_distortion_angstrom_root_u": 27.6, "note": "The two charges differ in their bonds, so the distortion and any relaxation energy include that rebonding, which may have a barrier.", "from the edges of amorphous In₃GaZn₂O₈, eV": {"over_valence": 2.2, "under_conduction": 0.07}, "from the edges of amorphous HfO₂, eV": {"over_valence": 2.51, "under_conduction": 3.04}, "at the fixed atoms of charge +2": {"vertical_level_eV": -0.21, "relaxation_energy_eV": 2.41}, "eV in a cell of twice the area": 1.79}}, {"charges": "+2/+1", "eV": {"HSE06": 1.54, "HISS": 1.99, "TASK": 0.84, "r²SCAN": 0.73}, "against amorphous In₃GaZn₂O₈": {"in the gap": ["HSE06", "HISS", "TASK", "r²SCAN"]}, "in_HSE06": {"both_charges_can_be_the_lowest": false, "mass_weighted_distortion_angstrom_root_u": 13.3, "note": "The two charges differ in their bonds, so the distortion and any relaxation energy include that rebonding, which may have a barrier.", "from the edges of amorphous In₃GaZn₂O₈, eV": {"over_valence": 1.54, "under_conduction": 0.72}, "from the edges of amorphous HfO₂, eV": {"over_valence": 1.85, "under_conduction": 3.7}, "at the fixed atoms of charge +1": {"vertical_level_eV": -0.02, "relaxation_energy_eV": 1.56}, "eV in a cell of twice the area": 1.63}}, {"charges": "+1/0", "eV": {"HSE06": 1.83, "HISS": 2.38, "TASK": 0.26, "r²SCAN": 0.56}, "against amorphous In₃GaZn₂O₈": {"in the gap": ["HSE06", "HISS", "TASK", "r²SCAN"]}, "in_HSE06": {"both_charges_can_be_the_lowest": false, "mass_weighted_distortion_angstrom_root_u": 16.6, "note": "The two charges differ in their bonds, so the distortion and any relaxation energy include that rebonding, which may have a barrier.", "from the edges of amorphous In₃GaZn₂O₈, eV": {"over_valence": 1.83, "under_conduction": 0.43}, "from the edges of amorphous HfO₂, eV": {"over_valence": 2.15, "under_conduction": 3.41}, "at the fixed atoms of charge 0": {"vertical_level_eV": -0.3, "relaxation_energy_eV": 2.14}, "eV in a cell of twice the area": 1.74}}, {"charges": "0/−1", "eV": {"HSE06": 1.28, "HISS": 1.83, "TASK": 0.52, "r²SCAN": 0.55}, "against amorphous In₃GaZn₂O₈": {"in the gap": ["HSE06", "HISS", "TASK", "r²SCAN"]}, "in_HSE06": {"both_charges_can_be_the_lowest": false, "mass_weighted_distortion_angstrom_root_u": 3.6, "from the edges of amorphous In₃GaZn₂O₈, eV": {"over_valence": 1.28, "under_conduction": 0.98}, "from the edges of amorphous HfO₂, eV": {"over_valence": 1.59, "under_conduction": 3.96}, "at the fixed atoms of charge 0": {"vertical_level_eV": 2.31, "relaxation_energy_eV": 1.03}, "at the fixed atoms of charge −1": {"vertical_level_eV": 0.35, "relaxation_energy_eV": 0.93}, "eV in a cell of twice the area": 1.22}}], "U = E(q+1) + E(q−1) − 2E(q), in eV, by q": {"+4": {"HSE06": 0.34, "HISS": 0.46, "TASK": 0.37, "r²SCAN": 0.51}, "+3": {"HSE06": 0.12, "HISS": -0.01, "TASK": 0.02, "r²SCAN": 0.13}, "+2": {"HSE06": -0.66, "HISS": -0.65, "TASK": -0.3, "r²SCAN": -0.52}, "+1": {"HSE06": 0.29, "HISS": 0.4, "TASK": -0.58, "r²SCAN": -0.16}, "0": {"HSE06": -0.55, "HISS": -0.55, "TASK": 0.26, "r²SCAN": -0.01}}, "charge_states": [{"charge": "+5", "formation_energy_eV": {"HSE06": -4.33, "HISS": -6.6, "r²SCAN": 0.66}, "in_HSE06": {"net_spin_moment_mu_B": 0, "atoms": [{"atom": "N261", "bonds_angstrom": {"O113": 1.211, "O259": 1.254, "In23": 2.267}, "bond_angles_degrees": [111.2, 118.1, 129.1], "iao_charge": 0.35}, {"atom": "In4", "bonds_angstrom": {"O235": 2.049, "O220": 2.084, "O66": 2.116, "O196": 2.236, "O119": 2.302}, "iao_charge": 1.25, "iao_charge_in_the_clean_stack": 1.24}, {"atom": "O115", "bonds_angstrom": {"In14": 2.043, "In30": 2.144, "In34": 2.158}, "bond_angles_degrees": [104.5, 115.9, 136.8], "iao_charge": -0.83, "iao_charge_in_the_clean_stack": -0.81}, {"atom": "In5", "bonds_angstrom": {"O218": 2.084, "O250": 2.105, "O105": 2.121, "O249": 2.166, "O191": 2.217}, "iao_charge": 1.21, "iao_charge_in_the_clean_stack": 1.2}, {"atom": "O195", "bonds_angstrom": {"In2": 2.14, "In15": 2.209, "Hf143": 2.238, "Hf144": 2.252}, "bond_angles_degrees": [88.4, 91.2, 98.0, 99.6, 117.2, 142.6], "iao_charge": -0.83, "iao_charge_in_the_clean_stack": -0.85}, {"atom": "In9", "bonds_angstrom": {"O132": 2.079, "O250": 2.118, "O83": 2.135, "O65": 2.148, "O260": 2.169, "O218": 2.268}, "iao_charge": 1.18, "iao_charge_in_the_clean_stack": 1.18}, {"atom": "O121", "bonds_angstrom": {"Zn59": 1.892, "Ga19": 2.018, "In33": 2.136, "In29": 2.155}, "bond_angles_degrees": [94.3, 95.9, 98.0, 116.1, 119.3, 127.1], "iao_charge": -0.93, "iao_charge_in_the_clean_stack": -0.94}, {"atom": "Ga20", "bonds_angstrom": {"O197": 1.897, "O83": 1.913, "O227": 1.963, "O82": 1.973, "O112": 2.035}, "iao_charge": 1.08, "iao_charge_in_the_clean_stack": 1.03}], "new_bonds_angstrom": {"In5–O218": 2.08, "In23–O209": 2.36, "In23–N261": 2.27, "In33–O121": 2.14, "In34–O119": 2.28, "Zn49–O99": 2.24, "Zn51–O209": 1.88, "Zn58–O63": 2.24, "Zn59–O188": 2.02, "Zn60–O255": 2.15, "O113–N261": 1.21, "Hf144–O195": 2.25, "O259–N261": 1.25}, "broken_bonds_angstrom": {"In4–O115": 2.7, "In5–O195": 3.45, "In9–O121": 4.34, "Ga20–O218": 2.81, "In23–O259": 2.96, "Zn42–O218": 2.83, "Zn47–O188": 2.75, "Zn58–O259": 2.36, "Zn59–O209": 3.27, "Zn60–O259": 2.38, "O113–Hf144": 3.85, "O113–Hf178": 3.01, "Hf179–O193": 3.89}, "largest_move_of_a_host_atom_angstrom": {"within 5 Å": 2.23, "beyond": 1.53}, "localised_orbitals": [{"eV": 2.55, "spin": "both", "filling": 0.0, "share_on_the_near_atoms": 0.87, "largest_shares": {"N261": 0.39, "O113": 0.23, "O259": 0.17}}], "included_correction_for_periodic_images_eV": 0.96, "near_atoms_angstrom": {"O209": [-0.1, 0.13, -0.62], "Zn51": [-0.8, 1.31, 0.67], "In33": [0.02, -1.96, -0.63], "N261": [1.46, -0.25, 1.44], "O113": [0.46, 0.06, 2.05], "In23": [2.23, 0.56, -0.54], "O79": [2.08, -1.44, -1.07], "In34": [-0.21, 1.29, -2.43], "O95": [-0.29, 2.75, -0.7], "O259": [2.04, -1.32, 1.75], "O213": [-0.43, -2.83, 1.21], "O257": [-1.92, 1.79, 2.04], "O121": [-1.82, -2.22, -1.68], "O196": [1.85, 1.85, -2.1], "O104": [-2.93, -1.5, 0.65], "O115": [0.55, -0.43, -3.49], "O212": [2.49, 2.66, 0.43], "Zn59": [-2.69, -0.71, -2.42], "Ga12": [1.51, 3.46, -0.92], "O197": [0.68, -3.41, -2.07], "In30": [2.01, -1.96, -3.15], "Ga19": [-2.83, -3.2, -0.24], "O82": [2.44, -3.9, 0.29], "Hf144": [2.81, 3.06, 2.59], "O119": [0.45, 2.62, -4.16], "In29": [-1.23, -4.02, -2.71], "In4": [2.4, 1.4, -4.22], "In14": [-0.69, -1.21, -4.91], "O66": [3.47, -0.38, -3.79], "In2": [4.67, 2.24, 0.3], "O227": [0.84, 5.16, -0.44], "O105": [-3.0, 3.79, -2.04], "Ga20": [1.99, -4.64, -1.48], "O191": [-3.26, 4.26, 0.68], "O132": [5.01, -2.1, -1.0], "O112": [2.22, 4.55, -2.39], "O83": [3.1, -3.85, -2.82], "O250": [-3.94, -4.12, -1.42], "O220": [1.46, 1.06, -6.04], "O195": [4.77, 3.81, 1.76], "O249": [5.3, 3.15, -1.54], "O235": [3.72, 2.96, -4.42], "In15": [3.85, -5.26, 1.22], "In5": [-4.52, 4.89, -1.03], "In9": [5.15, -3.74, -2.26], "O65": [5.42, -2.26, -3.79], "O218": [4.61, -5.27, -0.68], "Hf143": [-5.27, 4.38, 3.69], "O260": [5.46, 5.48, -3.47]}}, "change of HSE06's formation energy in a cell of twice the area, eV": 0.25}, {"charge": "+4", "formation_energy_eV": {"HSE06": -2.59, "HISS": -4.41, "r²SCAN": 1.26}, "in_HSE06": {"net_spin_moment_mu_B": 1, "atoms": [{"atom": "N261", "bonds_angstrom": {"O113": 1.286, "O259": 1.364, "In23": 2.169}, "bond_angles_degrees": [103.0, 113.3, 132.7], "iao_charge": 0.11}, {"atom": "O113", "bonds_angstrom": {"N261": 1.286, "Zn51": 2.041}, "bond_angles_degrees": [110.5], "iao_charge": -0.54, "iao_charge_in_the_clean_stack": -0.95}, {"atom": "In4", "bonds_angstrom": {"O235": 2.074, "O220": 2.103, "O66": 2.118, "O119": 2.261, "O196": 2.262}, "iao_charge": 1.25, "iao_charge_in_the_clean_stack": 1.24}, {"atom": "O115", "bonds_angstrom": {"In14": 2.033, "In30": 2.117, "In34": 2.153}, "bond_angles_degrees": [104.9, 115.7, 134.0], "iao_charge": -0.83, "iao_charge_in_the_clean_stack": -0.81}, {"atom": "In5", "bonds_angstrom": {"O250": 2.041, "O105": 2.058, "O249": 2.147, "O191": 2.295, "O251": 2.424, "O260": 2.461}, "iao_charge": 1.22, "iao_charge_in_the_clean_stack": 1.2}, {"atom": "O195", "bonds_angstrom": {"In2": 2.114, "In15": 2.19, "Hf143": 2.2, "Hf144": 2.284}, "bond_angles_degrees": [88.7, 92.2, 97.9, 102.6, 115.4, 141.2], "iao_charge": -0.83, "iao_charge_in_the_clean_stack": -0.85}, {"atom": "In9", "bonds_angstrom": {"O132": 2.081, "O83": 2.121, "O250": 2.126, "O65": 2.159, "O260": 2.174, "O218": 2.325}, "iao_charge": 1.17, "iao_charge_in_the_clean_stack": 1.18}, {"atom": "O121", "bonds_angstrom": {"Ga19": 1.947, "Zn59": 1.958, "In29": 2.132, "In33": 2.232}, "bond_angles_degrees": [94.7, 97.7, 98.2, 104.9, 118.4, 132.3], "iao_charge": -0.92, "iao_charge_in_the_clean_stack": -0.94}], "new_bonds_angstrom": {"In5–O251": 2.42, "In5–O260": 2.46, "In23–N261": 2.17, "In26–O85": 2.39, "In33–O121": 2.23, "In34–O119": 2.32, "Zn49–O99": 2.25, "Zn51–O209": 1.91, "Zn59–O188": 2.21, "O113–N261": 1.29, "Hf144–O195": 2.28, "O259–N261": 1.36}, "broken_bonds_angstrom": {"In4–O115": 2.67, "In5–O195": 3.7, "In9–O121": 4.2, "In23–O259": 2.81, "In26–O211": 3.03, "O113–Hf144": 4.33, "O113–Hf178": 3.49, "Hf179–O193": 3.9}, "largest_move_of_a_host_atom_angstrom": {"within 5 Å": 2.56, "beyond": 1.58}, "hirshfeld_spins": {"N261": 0.51, "O113": 0.27, "O259": 0.11}, "hyperfine_couplings_MHz": [{"atom": "O113", "isotope": "O-17", "isotropic": -36.0, "principal_values": [-133.8, 11.3, 14.4]}, {"atom": "N261", "isotope": "N-14", "isotropic": 54.7, "principal_values": [18.8, 19.3, 126.1]}, {"atom": "In23", "isotope": "In-115", "isotropic": 95.6, "principal_values": [86.6, 89.7, 110.5]}, {"atom": "O259", "isotope": "O-17", "isotropic": -10.8, "principal_values": [-50.4, 7.6, 10.4]}], "localised_orbitals": [{"eV": 0.33, "spin": "up", "filling": 1.0, "share_on_the_near_atoms": 0.95, "largest_shares": {"N261": 0.41, "O113": 0.27, "O259": 0.15}}, {"eV": 3.63, "spin": "down", "filling": 0.0, "share_on_the_near_atoms": 0.74, "largest_shares": {"N261": 0.33, "O113": 0.17, "O259": 0.07, "In23": 0.05}}], "included_correction_for_periodic_images_eV": 0.65, "near_atoms_angstrom": {"O209": [-0.88, -0.08, -0.94], "Zn51": [-1.0, 1.05, 0.6], "O113": [0.16, -0.23, 1.68], "N261": [1.4, -0.11, 1.34], "In33": [-0.09, -1.98, -0.62], "In23": [2.36, 0.65, -0.45], "O79": [1.88, -1.28, -1.1], "O95": [-0.24, 2.61, -0.6], "In34": [-0.19, 1.25, -2.43], "O259": [2.15, -1.21, 1.65], "O196": [1.82, 1.8, -2.07], "O213": [-0.63, -3.06, 1.07], "O257": [-1.94, 1.76, 2.04], "Zn59": [-2.49, -0.68, -2.23], "O104": [-2.99, -1.55, 0.66], "O121": [-1.99, -2.49, -1.67], "O115": [0.59, -0.41, -3.55], "O212": [2.57, 2.76, 0.39], "Ga12": [1.48, 3.46, -0.94], "In30": [1.98, -1.94, -3.13], "Ga19": [-2.92, -3.3, -0.17], "Hf144": [2.81, 3.07, 2.56], "O119": [0.49, 2.58, -4.2], "O105": [-2.86, 3.63, -1.93], "In4": [2.43, 1.41, -4.21], "In29": [-1.15, -4.14, -2.74], "In14": [-0.67, -1.21, -4.93], "O66": [3.49, -0.37, -3.81], "O132": [4.75, -1.97, -1.01], "In2": [4.76, 2.36, 0.29], "O251": [-2.11, -4.9, -0.92], "O191": [-3.3, 4.23, 0.78], "O83": [3.04, -3.8, -2.91], "O250": [-4.56, -4.09, -0.62], "O220": [1.5, 1.06, -6.06], "O195": [4.78, 3.89, 1.75], "O235": [3.76, 3.0, -4.27], "O249": [5.45, 3.3, -1.48], "In9": [5.01, -3.7, -2.15], "In15": [3.85, -5.22, 1.15], "In5": [-4.24, 4.97, -1.18], "O218": [3.95, -5.36, -0.92], "O65": [5.47, -2.28, -3.71], "Hf143": [-5.29, 4.4, 3.68], "O260": [-5.35, -5.43, -3.29]}}, "change of HSE06's formation energy in a cell of twice the area, eV": 0.47, "higher_forms_without_the_electronic_search": {"r²SCAN": [{"eV_higher": 0.64, "net_spin_moment_mu_B": 1, "new_bonds_angstrom": {"In5–O251": 2.43, "In5–O260": 2.48, "In26–O85": 2.44, "In33–O121": 2.26, "In34–O119": 2.32, "Zn51–O209": 1.88, "Zn51–N261": 2.07, "Zn58–O63": 2.12, "Zn59–O188": 2.1, "Zn60–O255": 2.1, "O113–N261": 1.34, "Hf144–O195": 2.35, "O259–N261": 1.36}, "broken_bonds_angstrom": {"In4–O115": 2.64, "In5–O195": 3.74, "In9–O121": 4.27, "In26–O211": 2.94, "Zn42–O218": 2.5, "Zn47–O188": 2.43, "Zn51–O113": 2.73, "Zn58–O259": 2.78, "Zn59–O209": 2.32, "Zn60–O259": 3.06, "Hf179–O193": 2.89}}, {"eV_higher": 1.0, "net_spin_moment_mu_B": 1, "new_bonds_angstrom": {"In33–N261": 2.52, "Zn51–O85": 2.11, "Zn51–O193": 2.11, "Zn60–O255": 2.22, "O113–Hf161": 2.55, "O113–N261": 1.16, "Hf144–O195": 2.26}, "broken_bonds_angstrom": {"In5–O195": 3.3, "In9–O121": 2.84, "Zn51–O113": 3.0, "Zn60–O259": 2.94, "O113–Hf144": 4.73, "O113–Hf178": 3.41, "O117–Hf178": 3.15, "Hf179–O193": 4.18}}, {"eV_higher": 1.39, "net_spin_moment_mu_B": 1, "new_bonds_angstrom": {"In23–N261": 2.17, "In33–O259": 2.35, "Zn51–O85": 2.08, "Zn58–O63": 2.1, "Zn60–O255": 2.18, "O113–N261": 1.41, "Hf144–O195": 2.36, "O259–N261": 1.28}, "broken_bonds_angstrom": {"In5–O195": 3.31, "In9–O121": 2.86, "In23–O259": 3.1, "Zn58–O259": 3.98, "Zn60–O259": 3.09, "Hf147–O259": 3.97, "Hf179–O193": 3.08}}, {"eV_higher": 1.58, "net_spin_moment_mu_B": 1, "new_bonds_angstrom": {"In5–O260": 2.49, "In23–O91": 2.47, "In23–N261": 2.3, "Zn51–O85": 2.08, "Zn58–O63": 2.08, "Zn60–O255": 2.14, "Hf144–O195": 2.32, "O259–N261": 1.19}, "broken_bonds_angstrom": {"In5–O195": 3.43, "In23–O259": 3.16, "Zn58–O259": 4.23, "Zn60–O259": 3.06, "Hf147–O259": 3.99}}]}}, {"charge": "+3", "formation_energy_eV": {"HSE06": -0.51, "HISS": -1.76, "r²SCAN": 2.38}, "in_HSE06": {"net_spin_moment_mu_B": 0, "atoms": [{"atom": "N261", "bonds_angstrom": {"O113": 1.416, "O259": 1.464, "In23": 2.173}, "bond_angles_degrees": [91.7, 105.7, 114.3], "iao_charge": -0.18}, {"atom": "In5", "bonds_angstrom": {"O250": 2.044, "O105": 2.054, "O249": 2.162, "O191": 2.285, "O251": 2.374, "O260": 2.495}, "iao_charge": 1.22, "iao_charge_in_the_clean_stack": 1.2}, {"atom": "O195", "bonds_angstrom": {"In2": 2.138, "Hf143": 2.196, "In15": 2.207, "Hf144": 2.279}, "bond_angles_degrees": [88.4, 91.5, 98.0, 102.5, 115.2, 141.6], "iao_charge": -0.83, "iao_charge_in_the_clean_stack": -0.85}, {"atom": "In9", "bonds_angstrom": {"O132": 2.078, "O250": 2.128, "O83": 2.13, "O65": 2.164, "O260": 2.184, "O218": 2.309}, "iao_charge": 1.17, "iao_charge_in_the_clean_stack": 1.18}, {"atom": "O121", "bonds_angstrom": {"Ga19": 1.934, "Zn59": 1.956, "In29": 2.109, "In33": 2.281}, "bond_angles_degrees": [95.0, 96.0, 97.4, 105.3, 118.5, 132.5], "iao_charge": -0.93, "iao_charge_in_the_clean_stack": -0.94}, {"atom": "In23", "bonds_angstrom": {"O90": 2.052, "O79": 2.111, "O196": 2.122, "N261": 2.173, "O212": 2.296}, "iao_charge": 1.07, "iao_charge_in_the_clean_stack": 1.15}, {"atom": "O259", "bonds_angstrom": {"N261": 1.464, "Zn58": 2.061, "Zn60": 2.105, "Hf147": 2.245}, "bond_angles_degrees": [80.9, 101.7, 104.2, 110.2, 123.6, 125.8], "iao_charge": -0.72, "iao_charge_in_the_clean_stack": -1.06}, {"atom": "In26", "bonds_angstrom": {"O251": 2.039, "O95": 2.053, "O191": 2.238, "O227": 2.271, "O105": 2.343, "O85": 2.353}, "iao_charge": 1.21, "iao_charge_in_the_clean_stack": 1.19}], "new_bonds_angstrom": {"In5–O251": 2.37, "In5–O260": 2.49, "In23–N261": 2.17, "In26–O85": 2.35, "In33–O113": 2.25, "In33–O121": 2.28, "In34–O119": 2.33, "Zn51–O209": 1.92, "O113–Hf161": 2.68, "O113–N261": 1.42, "Hf144–O195": 2.28, "O259–N261": 1.46}, "broken_bonds_angstrom": {"In5–O195": 3.68, "In9–O121": 4.16, "In23–O259": 2.66, "In26–O211": 3.11, "O113–Hf144": 4.86, "O113–Hf178": 3.99, "Hf179–O193": 3.84}, "largest_move_of_a_host_atom_angstrom": {"within 5 Å": 3.12, "beyond": 1.53}, "localised_orbitals": [{"eV": 1.02, "spin": "both", "filling": 1.0, "share_on_the_near_atoms": 0.94, "largest_shares": {"N261": 0.45, "O113": 0.19, "O259": 0.11}}], "included_correction_for_periodic_images_eV": 0.31, "near_atoms_angstrom": {"O113": [-0.04, -0.63, 1.31], "O209": [-1.03, -0.08, -1.09], "Zn51": [-1.11, 0.91, 0.56], "N261": [1.22, -0.03, 1.54], "In33": [-0.12, -1.92, -0.54], "In23": [2.23, 0.67, -0.26], "O79": [1.82, -1.23, -1.1], "O95": [-0.25, 2.59, -0.59], "In34": [-0.21, 1.28, -2.43], "O259": [2.17, -1.13, 1.69], "O196": [1.81, 1.79, -2.01], "O257": [-1.95, 1.74, 2.0], "O104": [-2.96, -1.52, 0.65], "O213": [-0.77, -3.22, 1.01], "Zn59": [-2.57, -0.74, -2.21], "O121": [-2.02, -2.53, -1.66], "O115": [0.62, -0.34, -3.6], "Zn58": [3.17, -2.09, 0.16], "O212": [2.57, 2.84, 0.42], "Ga12": [1.47, 3.45, -0.95], "O90": [4.24, 0.56, -0.63], "Zn60": [1.56, -2.09, 3.46], "Ga19": [-2.87, -3.33, -0.12], "In26": [-1.36, 4.29, -0.26], "Hf144": [2.8, 3.1, 2.56], "Hf147": [3.86, -0.52, 3.03], "O105": [-2.89, 3.63, -1.91], "In29": [-1.14, -4.14, -2.71], "O132": [4.71, -1.97, -0.96], "O227": [0.75, 5.13, -0.42], "In2": [4.72, 2.36, 0.26], "O85": [-0.87, 4.89, 1.96], "O191": [-3.32, 4.23, 0.8], "O251": [-2.14, -4.95, -0.92], "O83": [3.03, -3.78, -2.88], "O250": [-4.56, -4.09, -0.59], "O195": [4.78, 3.9, 1.75], "O249": [5.43, 3.31, -1.49], "In9": [5.01, -3.68, -2.11], "In15": [3.84, -5.19, 1.17], "In5": [-4.24, 4.98, -1.15], "O218": [3.94, -5.33, -0.9], "O65": [5.47, -2.27, -3.68], "Hf143": [-5.28, 4.39, 3.67], "O260": [-5.38, -5.41, -3.29]}}, "change of HSE06's formation energy in a cell of twice the area, eV": 0.41, "higher_forms_without_the_electronic_search": {"r²SCAN": [{"eV_higher": 0.24, "net_spin_moment_mu_B": 0, "new_bonds_angstrom": {"In5–O251": 2.38, "In5–O260": 2.47, "In23–N261": 2.16, "In26–O85": 2.4, "In33–O121": 2.27, "In34–O119": 2.37, "Zn51–O209": 1.92, "Zn51–N261": 2.08, "Zn58–O63": 2.23, "Zn59–O188": 2.16, "O113–N261": 1.4, "Hf144–O195": 2.39, "O259–N261": 1.54}, "broken_bonds_angstrom": {"In4–O115": 2.63, "In5–O195": 3.74, "In9–O121": 4.24, "In23–O259": 2.63, "In26–O211": 3.01, "Zn51–O113": 2.58, "Hf179–O193": 3.12}}, {"eV_higher": 0.78, "net_spin_moment_mu_B": 2, "new_bonds_angstrom": {"In33–O82": 2.23, "In33–O259": 2.38, "In33–N261": 2.39, "In34–O119": 2.25, "Zn51–N261": 2.18, "Zn58–O63": 2.11, "Zn59–O188": 2.04, "O209–N261": 1.25}, "broken_bonds_angstrom": {"In4–O115": 2.57, "In9–O121": 3.46, "In33–O209": 2.79, "Zn47–O188": 2.89, "Zn58–O79": 2.41, "Zn59–O209": 2.62}}, {"eV_higher": 0.88, "net_spin_moment_mu_B": 2, "new_bonds_angstrom": {"In23–N261": 2.33, "In33–N261": 2.5, "Zn51–N261": 2.27, "Zn58–O63": 2.13, "Zn60–O255": 2.11, "O259–N261": 1.25}, "broken_bonds_angstrom": {"In9–O121": 2.98, "In23–O259": 2.7, "Zn58–O259": 2.6, "Zn60–O259": 2.63}}, {"eV_higher": 1.26, "net_spin_moment_mu_B": 0, "new_bonds_angstrom": {"In23–N261": 2.22, "In33–O259": 2.5, "Zn51–N261": 2.03, "Zn58–O63": 2.1, "Zn60–O255": 2.15, "Hf144–O195": 2.42, "Hf161–O259": 2.82, "O259–N261": 1.22}, "broken_bonds_angstrom": {"In5–O195": 3.25, "In9–O121": 2.78, "In23–O259": 3.03, "Zn58–O259": 3.98, "Zn60–O259": 3.03, "Hf147–O259": 3.96}}, {"eV_higher": 1.33, "net_spin_moment_mu_B": 0, "new_bonds_angstrom": {"In23–N261": 2.18, "In34–O119": 2.49, "Zn51–N261": 2.11, "Zn58–O63": 2.12, "Zn60–O255": 2.15, "O259–N261": 1.24}, "broken_bonds_angstrom": {"In9–O121": 3.06, "In23–O259": 2.82, "Zn58–O259": 2.83, "Zn60–O259": 2.43}}, {"eV_higher": 1.41, "net_spin_moment_mu_B": 0, "new_bonds_angstrom": {"In33–O82": 2.22, "In33–O259": 2.33, "In33–N261": 2.27, "In34–O119": 2.22, "Zn51–N261": 2.1, "Zn58–O63": 2.1, "Zn59–O188": 2.06, "Zn60–O255": 2.14, "O209–N261": 1.23}, "broken_bonds_angstrom": {"In4–O115": 2.59, "In9–O121": 3.41, "In33–O209": 2.84, "Zn47–O188": 2.88, "Zn58–O79": 2.44, "Zn59–O209": 2.52, "Zn60–O259": 2.88}}, {"eV_higher": 1.88, "net_spin_moment_mu_B": 2, "new_bonds_angstrom": {"In23–N261": 2.43, "Zn51–O72": 2.04, "Zn51–N261": 2.05, "Zn60–O213": 2.14, "O64–Hf173": 2.55, "O95–N261": 1.24}, "broken_bonds_angstrom": {"In4–O196": 2.6, "Ga12–O95": 3.42, "Ga20–O227": 3.3, "In26–O95": 3.61, "Zn51–O95": 2.76, "Zn60–O242": 2.44, "O117–Hf178": 3.15}}, {"eV_higher": 2.35, "net_spin_moment_mu_B": 0, "new_bonds_angstrom": {"In23–N261": 2.3, "Zn51–O72": 2.03, "Zn51–N261": 1.99, "Zn60–O213": 2.13, "O64–Hf173": 2.55, "O95–N261": 1.23}, "broken_bonds_angstrom": {"Ga12–O95": 3.12, "Ga20–O227": 3.31, "In26–O95": 3.22, "Zn51–O95": 2.75, "Zn60–O242": 2.45, "O117–Hf178": 3.13}}, {"eV_higher": 2.9, "net_spin_moment_mu_B": 0, "new_bonds_angstrom": {"In34–N261": 2.23, "Zn51–N261": 1.95, "O95–N261": 1.22}, "broken_bonds_angstrom": {"In4–O196": 2.78, "Ga12–O95": 3.92, "Ga20–O227": 3.43, "In26–O95": 2.74, "In34–O95": 2.88, "Zn51–O95": 2.57}}]}}, {"charge": "+2", "formation_energy_eV": {"HSE06": 1.68, "HISS": 0.88, "r²SCAN": 3.62}, "in_HSE06": {"net_spin_moment_mu_B": 1, "atoms": [{"atom": "N261", "bonds_angstrom": {"O209": 1.329, "Zn51": 2.065, "In33": 2.173}, "bond_angles_degrees": [107.9, 112.4, 139.6], "iao_charge": -0.45}, {"atom": "O209", "bonds_angstrom": {"N261": 1.329, "Zn59": 2.117, "In34": 2.149}, "bond_angles_degrees": [102.6, 109.9, 144.0], "iao_charge": -0.49, "iao_charge_in_the_clean_stack": -0.98}, {"atom": "In9", "bonds_angstrom": {"O132": 2.074, "O260": 2.119, "O250": 2.175, "O65": 2.186, "O83": 2.201, "O218": 2.331}, "iao_charge": 1.19, "iao_charge_in_the_clean_stack": 1.18}, {"atom": "O121", "bonds_angstrom": {"Zn59": 1.899, "Ga19": 1.935, "In29": 2.08}, "bond_angles_degrees": [101.1, 112.4, 118.1], "iao_charge": -0.97, "iao_charge_in_the_clean_stack": -0.94}, {"atom": "In33", "bonds_angstrom": {"O213": 2.047, "O79": 2.105, "O197": 2.158, "N261": 2.173, "O82": 2.321, "O259": 2.45}, "iao_charge": 1.12, "iao_charge_in_the_clean_stack": 1.19}], "new_bonds_angstrom": {"In33–O82": 2.32, "In33–O259": 2.45, "In33–N261": 2.17, "In34–O119": 2.29, "Zn51–N261": 2.06, "Zn58–O63": 2.18, "O209–N261": 1.33}, "broken_bonds_angstrom": {"In9–O121": 3.24, "In33–O209": 2.95}, "largest_move_of_a_host_atom_angstrom": {"within 5 Å": 1.59, "beyond": 0.35}, "hirshfeld_spins": {"N261": 0.57, "O209": 0.27}, "hyperfine_couplings_MHz": [{"atom": "In33", "isotope": "In-115", "isotropic": -130.6, "principal_values": [-135.9, -131.3, -124.6]}, {"atom": "O209", "isotope": "O-17", "isotropic": -32.1, "principal_values": [-129.8, 15.2, 18.4]}, {"atom": "N261", "isotope": "N-14", "isotropic": 30.2, "principal_values": [-4.6, -0.8, 95.9]}, {"atom": "In23", "isotope": "In-115", "isotropic": -22.4, "principal_values": [-28.9, -27.4, -10.7]}], "localised_orbitals": [{"eV": -0.39, "spin": "up", "filling": 1.0, "share_on_the_near_atoms": 0.86, "largest_shares": {"N261": 0.42, "O209": 0.26}}, {"eV": -0.11, "spin": "up", "filling": 1.0, "share_on_the_near_atoms": 0.88, "largest_shares": {"N261": 0.32, "O209": 0.26, "Zn51": 0.06}}, {"eV": 0.18, "spin": "down", "filling": 1.0, "share_on_the_near_atoms": 0.9, "largest_shares": {"N261": 0.34, "O209": 0.27, "Zn51": 0.06}}, {"eV": 2.8, "spin": "down", "filling": 0.0, "share_on_the_near_atoms": 0.72, "largest_shares": {"N261": 0.36, "O209": 0.16}}], "included_correction_for_periodic_images_eV": 0.21, "near_atoms_angstrom": {"N261": [-0.28, -0.3, 0.01], "O209": [-1.1, -0.1, -1.01], "Zn51": [-0.29, 1.4, 1.17], "In33": [0.68, -2.26, -0.06], "In23": [2.33, 0.45, -0.18], "O95": [-0.24, 2.62, -0.58], "In34": [-0.23, 1.3, -2.38], "O79": [2.2, -1.36, -1.19], "O259": [2.26, -1.09, 1.4], "O196": [1.81, 1.64, -1.93], "O257": [-1.93, 1.47, 2.11], "O113": [0.86, 1.83, 2.67], "O104": [-2.94, -1.72, 0.59], "O213": [-0.37, -3.16, 1.45], "Zn59": [-2.64, -0.98, -2.17], "O115": [0.58, -0.37, -3.51], "O212": [2.54, 2.59, 0.46], "Ga12": [1.54, 3.34, -0.91], "O197": [0.66, -3.43, -1.87], "O82": [2.32, -3.82, 0.42], "O121": [-2.81, -2.87, -2.03], "Ga19": [-3.05, -3.46, -0.2], "In29": [-1.2, -4.04, -2.63], "O132": [5.0, -2.16, -0.97], "O83": [3.03, -3.87, -2.86], "O250": [-4.62, -4.42, -0.47], "In9": [5.11, -3.87, -2.15], "O218": [3.93, -5.45, -0.91], "O65": [5.44, -2.37, -3.71], "O260": [5.39, -5.49, -3.48]}}, "change of HSE06's formation energy in a cell of twice the area, eV": 0.01, "higher_forms_without_the_electronic_search": {"HSE06": [{"eV_higher": 0.15, "net_spin_moment_mu_B": 1, "new_bonds_angstrom": {"In23–N261": 2.12, "In33–N261": 2.43, "Zn51–N261": 2.08, "Zn58–O63": 2.16, "O259–N261": 1.34}, "broken_bonds_angstrom": {"In9–O121": 3.11, "In23–O259": 2.71, "Zn58–O259": 2.4}}], "r²SCAN": [{"eV_higher": 0.12, "net_spin_moment_mu_B": 1, "new_bonds_angstrom": {"In23–N261": 2.15, "In33–N261": 2.35, "Zn51–N261": 2.12, "Zn58–O63": 2.16, "O259–N261": 1.37}, "broken_bonds_angstrom": {"In9–O121": 3.02, "In23–O259": 2.7, "Zn58–O259": 2.39}}, {"eV_higher": 0.29, "net_spin_moment_mu_B": 1, "new_bonds_angstrom": {"In23–N261": 2.34, "In33–O82": 2.25, "In34–N261": 2.25, "Zn51–N261": 1.96, "Zn58–O63": 2.2, "Zn59–O188": 2.0, "Hf161–O209": 2.77, "O209–N261": 1.32}, "broken_bonds_angstrom": {"In4–O115": 2.58, "In9–O121": 3.4, "In34–O209": 3.24, "Zn47–O188": 2.94, "Zn59–O209": 3.71}}, {"eV_higher": 1.22, "net_spin_moment_mu_B": 1, "new_bonds_angstrom": {"In23–N261": 2.25, "In33–N261": 2.52, "Zn51–O72": 2.17, "Zn51–N261": 1.93, "Zn60–O213": 2.16, "O95–N261": 1.34}, "broken_bonds_angstrom": {"Ga12–O95": 3.46, "Ga20–O227": 3.3, "In26–O95": 3.65, "Zn51–O95": 2.64, "Zn60–O242": 2.41, "O117–Hf178": 3.11}}, {"eV_higher": 1.27, "net_spin_moment_mu_B": 1, "new_bonds_angstrom": {"In34–N261": 2.14, "Zn51–N261": 1.89, "O95–N261": 1.37}, "broken_bonds_angstrom": {"In34–O95": 2.83, "Zn51–O95": 2.39}}, {"eV_higher": 1.37, "net_spin_moment_mu_B": 1, "new_bonds_angstrom": {"Ga11–O95": 2.29, "In34–N261": 2.12, "Zn51–N261": 1.88, "O95–N261": 1.33}, "broken_bonds_angstrom": {"Ga12–O95": 3.61, "Ga20–O227": 3.13, "In34–O95": 2.86, "Zn51–O95": 2.52}}]}}, {"charge": "+1", "formation_energy_eV": {"HSE06": 3.23, "HISS": 2.86, "r²SCAN": 4.35}, "in_HSE06": {"net_spin_moment_mu_B": 0, "atoms": [{"atom": "N261", "bonds_angstrom": {"O259": 1.478, "Zn51": 1.901, "In23": 2.102, "In33": 2.173}, "bond_angles_degrees": [94.2, 98.8, 100.2, 108.5, 120.0, 128.6], "iao_charge": -0.75}, {"atom": "In9", "bonds_angstrom": {"O132": 2.079, "O260": 2.118, "O250": 2.198, "O65": 2.203, "O83": 2.205, "O218": 2.307}, "iao_charge": 1.19, "iao_charge_in_the_clean_stack": 1.18}, {"atom": "O121", "bonds_angstrom": {"Ga19": 1.943, "Zn59": 1.957, "In29": 2.102}, "bond_angles_degrees": [99.7, 106.7, 111.4], "iao_charge": -0.95, "iao_charge_in_the_clean_stack": -0.94}, {"atom": "In23", "bonds_angstrom": {"O90": 2.023, "O196": 2.06, "N261": 2.102, "O79": 2.11, "O212": 2.345}, "iao_charge": 1.09, "iao_charge_in_the_clean_stack": 1.15}, {"atom": "O259", "bonds_angstrom": {"N261": 1.478, "Zn60": 2.078, "Zn58": 2.152, "Hf147": 2.273}, "bond_angles_degrees": [79.0, 96.4, 110.3, 112.9, 123.3, 132.8], "iao_charge": -0.71, "iao_charge_in_the_clean_stack": -1.06}, {"atom": "Zn51", "bonds_angstrom": {"O257": 1.862, "N261": 1.901, "O113": 1.904}, "bond_angles_degrees": [99.7, 111.5, 146.5], "iao_charge": 1.47, "iao_charge_in_the_clean_stack": 1.53}, {"atom": "O95", "bonds_angstrom": {"Ga12": 1.906, "In26": 2.056, "In34": 2.167}, "bond_angles_degrees": [98.9, 102.5, 123.3], "iao_charge": -0.84, "iao_charge_in_the_clean_stack": -0.92}], "new_bonds_angstrom": {"In23–N261": 2.1, "In33–N261": 2.17, "Zn51–N261": 1.9, "Zn58–O63": 2.28, "O259–N261": 1.48}, "broken_bonds_angstrom": {"In9–O121": 3.08, "In23–O259": 2.66, "Zn51–O95": 2.92}, "largest_move_of_a_host_atom_angstrom": {"within 5 Å": 1.0, "beyond": 0.43}, "localised_orbitals": [{"eV": 0.09, "spin": "both", "filling": 1.0, "share_on_the_near_atoms": 0.88, "largest_shares": {"N261": 0.35, "O259": 0.21, "O79": 0.08, "In23": 0.06}}, {"eV": 0.33, "spin": "both", "filling": 1.0, "share_on_the_near_atoms": 0.89, "largest_shares": {"N261": 0.35, "O259": 0.2, "O79": 0.07, "Zn51": 0.06}}], "included_correction_for_periodic_images_eV": 0.04, "near_atoms_angstrom": {"N261": [1.05, -0.41, 0.93], "O209": [-0.97, -0.6, -1.33], "Zn51": [-0.11, 0.9, 1.67], "In33": [0.25, -1.95, -0.38], "In23": [2.33, 0.54, -0.44], "In34": [-0.29, 1.1, -2.28], "O95": [-0.24, 2.59, -0.71], "O79": [2.2, -1.41, -1.24], "O259": [2.13, -1.17, 1.59], "O257": [-1.87, 1.36, 2.1], "O196": [1.8, 1.69, -2.06], "O213": [-0.51, -3.01, 1.25], "O104": [-3.03, -1.75, 0.56], "Zn59": [-2.65, -1.04, -2.15], "O113": [0.82, 2.07, 2.85], "O115": [0.69, -0.34, -3.66], "O212": [2.57, 2.7, 0.44], "Ga12": [1.49, 3.36, -0.92], "Zn58": [3.41, -2.19, 0.2], "Zn60": [1.44, -2.03, 3.35], "O90": [4.35, 0.37, -0.5], "In26": [-1.36, 4.32, -0.75], "Ga19": [-3.13, -3.47, -0.25], "O121": [-2.99, -2.96, -2.12], "Hf147": [3.77, -0.56, 3.05], "In29": [-1.28, -4.06, -2.66], "O132": [4.95, -2.18, -0.99], "O83": [3.0, -3.88, -2.88], "O250": [-4.71, -4.46, -0.38], "In9": [5.08, -3.91, -2.13], "O218": [3.89, -5.49, -0.95], "O65": [5.42, -2.42, -3.73], "O260": [5.37, 5.48, -3.48]}}, "change of HSE06's formation energy in a cell of twice the area, eV": 0.1, "higher_forms_without_the_electronic_search": {"HSE06": [{"eV_higher": 0.16, "net_spin_moment_mu_B": 0, "new_bonds_angstrom": {"In23–N261": 2.31, "In33–O82": 2.35, "In33–O259": 2.48, "In33–N261": 2.11, "In34–O119": 2.33, "Zn51–N261": 1.94, "Zn58–O63": 2.23, "O209–N261": 1.47}, "broken_bonds_angstrom": {"In9–O121": 3.22, "In33–O209": 2.78}}], "r²SCAN": [{"eV_higher": 0.13, "net_spin_moment_mu_B": 0, "new_bonds_angstrom": {"In23–N261": 2.32, "In33–O82": 2.36, "In33–N261": 2.12, "In34–O119": 2.34, "Zn51–N261": 1.94, "Zn58–O63": 2.26, "O209–N261": 1.52}, "broken_bonds_angstrom": {"In9–O121": 3.13, "In33–O209": 2.68}}, {"eV_higher": 0.58, "net_spin_moment_mu_B": 0, "new_bonds_angstrom": {"In5–O260": 2.28, "In23–O91": 2.3, "In23–O113": 2.41, "In23–N261": 2.13, "In29–O209": 2.26, "In33–N261": 2.13, "In34–N261": 2.15, "Zn51–O85": 2.15, "O79–N261": 1.53, "Hf144–O195": 2.32}, "broken_bonds_angstrom": {"In5–O191": 2.73, "In5–O195": 3.51, "In9–O250": 2.67, "In23–O79": 2.6, "In23–O196": 3.07, "In33–O79": 2.56, "In34–O209": 2.78, "Zn48–O65": 2.79}}, {"eV_higher": 0.77, "net_spin_moment_mu_B": 0, "new_bonds_angstrom": {"In23–N261": 2.23, "In34–N261": 2.09, "Zn51–N261": 1.85, "O95–N261": 1.53}, "broken_bonds_angstrom": {"In34–O95": 2.71, "Zn51–O95": 2.38}}, {"eV_higher": 0.79, "net_spin_moment_mu_B": 2, "new_bonds_angstrom": {"In23–N261": 2.29, "In33–N261": 2.45, "In34–N261": 2.21, "Zn51–N261": 1.96}}, {"eV_higher": 1.25, "net_spin_moment_mu_B": 0, "new_bonds_angstrom": {"In23–N261": 2.19, "In33–N261": 2.2, "In34–N261": 2.16, "Zn51–N261": 1.95}, "broken_bonds_angstrom": {"In34–O209": 2.59}}, {"eV_higher": 1.29, "net_spin_moment_mu_B": 0, "new_bonds_angstrom": {"In23–N261": 2.16, "In33–N261": 2.21, "Zn51–N261": 1.84, "O95–N261": 1.51}, "broken_bonds_angstrom": {"Ga12–O95": 3.36, "Ga20–O227": 3.23, "In26–O95": 3.47}}]}}, {"charge": "0", "formation_energy_eV": {"HSE06": 5.06, "HISS": 5.24, "r²SCAN": 4.91}, "in_HSE06": {"net_spin_moment_mu_B": 1, "atoms": [{"atom": "N261", "bonds_angstrom": {"Zn51": 1.988, "In34": 2.158, "In33": 2.173, "In23": 2.307}, "bond_angles_degrees": [89.6, 92.0, 98.4, 98.8, 104.5, 155.1], "iao_charge": -0.86}, {"atom": "In34", "bonds_angstrom": {"O188": 2.043, "N261": 2.158, "O115": 2.191, "O196": 2.207, "O95": 2.391}, "iao_charge": 1.14, "iao_charge_in_the_clean_stack": 1.19}, {"atom": "O209", "bonds_angstrom": {"Zn59": 1.894, "In33": 2.087, "In29": 2.288}, "bond_angles_degrees": [91.4, 93.6, 133.3], "iao_charge": -0.99, "iao_charge_in_the_clean_stack": -0.98}], "new_bonds_angstrom": {"In23–N261": 2.31, "In29–O209": 2.29, "In33–N261": 2.17, "In34–N261": 2.16, "Zn51–N261": 1.99}, "broken_bonds_angstrom": {"In34–O209": 2.6}, "largest_move_of_a_host_atom_angstrom": {"within 5 Å": 0.37, "beyond": 0.16}, "hirshfeld_spins": {"N261": 0.69}, "hyperfine_couplings_MHz": [{"atom": "In23", "isotope": "In-115", "isotropic": -187.5, "principal_values": [-210.1, -205.4, -147.1]}, {"atom": "N261", "isotope": "N-14", "isotropic": 21.3, "principal_values": [-14.1, -13.7, 91.7]}, {"atom": "O79", "isotope": "O-17", "isotropic": -23.4, "principal_values": [-57.4, -6.5, -6.3]}, {"atom": "O257", "isotope": "O-17", "isotropic": -13.2, "principal_values": [-21.6, -9.1, -9.0]}], "localised_orbitals": [{"eV": -0.27, "spin": "down", "filling": 1.0, "share_on_the_near_atoms": 0.59, "largest_shares": {"N261": 0.24, "O209": 0.11, "O242": 0.05, "O259": 0.05}}, {"eV": -0.08, "spin": "down", "filling": 1.0, "share_on_the_near_atoms": 0.72, "largest_shares": {"N261": 0.3, "O209": 0.09, "O95": 0.06, "O79": 0.05}}, {"eV": 2.13, "spin": "down", "filling": 0.0, "share_on_the_near_atoms": 0.93, "largest_shares": {"N261": 0.57, "O79": 0.09}}], "included_correction_for_periodic_images_eV": 0.0, "near_atoms_angstrom": {"N261": [0.0, 0.0, 0.0], "Zn51": [-0.23, 1.57, 1.2], "In34": [-0.33, 0.78, -1.98], "In33": [0.06, -2.12, -0.48], "In23": [2.26, 0.44, -0.12], "O79": [1.98, -1.38, -1.15], "O95": [-0.33, 2.68, -0.53], "O209": [-1.15, -1.69, -2.13], "O196": [1.7, 1.63, -1.89], "O259": [2.48, -1.04, 1.45], "O257": [-1.9, 1.49, 2.07], "O213": [-0.3, -2.98, 1.33], "O104": [-2.93, -1.74, 0.5], "O113": [0.88, 2.0, 2.72], "O212": [2.53, 2.61, 0.47], "O115": [0.67, -0.31, -3.6], "Ga12": [1.46, 3.31, -0.91], "O188": [-2.03, 1.45, -2.9], "Zn59": [-3.0, -1.35, -2.32], "In29": [-1.35, -3.91, -2.63]}}, "change of HSE06's formation energy in a cell of twice the area, eV": 0.01, "higher_forms_without_the_electronic_search": {"r²SCAN": [{"eV_higher": 0.11, "net_spin_moment_mu_B": 1, "new_bonds_angstrom": {"In23–N261": 2.22, "In33–N261": 2.22, "Zn51–N261": 1.94, "Zn60–N261": 2.03}, "broken_bonds_angstrom": {"Zn60–O109": 3.1}}]}}, {"charge": "−1", "formation_energy_eV": {"HSE06": 6.34, "HISS": 7.08, "r²SCAN": 5.47}, "in_HSE06": {"net_spin_moment_mu_B": 0, "atoms": [{"atom": "N261", "bonds_angstrom": {"Zn51": 1.904, "In34": 2.106, "In33": 2.109, "In23": 2.123}, "bond_angles_degrees": [94.9, 96.8, 97.9, 99.3, 104.5, 150.7], "iao_charge": -1.16}, {"atom": "In34", "bonds_angstrom": {"O188": 2.059, "N261": 2.106, "O196": 2.242, "O115": 2.251, "O95": 2.325}, "iao_charge": 1.11, "iao_charge_in_the_clean_stack": 1.19}, {"atom": "O209", "bonds_angstrom": {"Zn59": 1.893, "In33": 2.112, "In29": 2.242}, "bond_angles_degrees": [94.2, 95.4, 134.2], "iao_charge": -0.99, "iao_charge_in_the_clean_stack": -0.98}], "new_bonds_angstrom": {"In23–N261": 2.12, "In29–O209": 2.24, "In33–N261": 2.11, "In34–N261": 2.11, "Zn51–N261": 1.9}, "broken_bonds_angstrom": {"In34–O209": 2.66}, "largest_move_of_a_host_atom_angstrom": {"within 5 Å": 0.38, "beyond": 0.15}, "localised_orbitals": [{"eV": 0.2, "spin": "both", "filling": 1.0, "share_on_the_near_atoms": 0.79, "largest_shares": {"N261": 0.35, "O209": 0.12, "Zn51": 0.06}}, {"eV": 0.44, "spin": "both", "filling": 1.0, "share_on_the_near_atoms": 0.82, "largest_shares": {"N261": 0.39, "O95": 0.08, "O79": 0.06}}, {"eV": 0.62, "spin": "both", "filling": 1.0, "share_on_the_near_atoms": 0.89, "largest_shares": {"N261": 0.47, "O79": 0.1}}], "included_correction_for_periodic_images_eV": 0.07, "near_atoms_angstrom": {"N261": [0.11, 0.05, -0.01], "Zn51": [-0.31, 1.46, 1.19], "In33": [0.15, -2.01, -0.48], "In34": [-0.33, 0.83, -1.92], "In23": [2.2, 0.39, -0.15], "O95": [-0.33, 2.71, -0.56], "O79": [2.15, -1.47, -1.21], "O209": [-1.14, -1.7, -2.12], "O196": [1.74, 1.69, -1.94], "O259": [2.52, -1.13, 1.47], "O213": [-0.3, -2.96, 1.3], "O257": [-1.96, 1.55, 2.12], "O104": [-2.94, -1.74, 0.5], "O113": [0.83, 2.03, 2.72], "O115": [0.69, -0.3, -3.58], "O212": [2.54, 2.67, 0.48], "Ga12": [1.46, 3.32, -0.91], "O188": [-2.02, 1.46, -2.92], "Zn59": [-2.99, -1.33, -2.29], "In29": [-1.32, -3.89, -2.6]}}, "change of HSE06's formation energy in a cell of twice the area, eV": -0.06, "higher_forms_without_the_electronic_search": {"r²SCAN": [{"eV_higher": 0.28, "net_spin_moment_mu_B": 0, "new_bonds_angstrom": {"In23–N261": 2.16, "In33–N261": 2.2, "In34–N261": 2.34, "Zn51–N261": 1.94, "Zn60–N261": 2.18}, "broken_bonds_angstrom": {"Zn60–O109": 3.33}}, {"eV_higher": 0.91, "net_spin_moment_mu_B": 0, "new_bonds_angstrom": {"In33–N261": 2.15, "Zn51–N261": 1.91, "Zn60–N261": 1.96, "Hf161–N261": 2.22}, "broken_bonds_angstrom": {"Zn60–O109": 3.03}}]}}], "agreement_of_the_functionals": {"formation_energies_of_one_sign": "4 of 7"}, "run_times": ["r²SCAN relaxation in our DFT code, 63 runs (260 atoms): 135 to 2,148 s each on 16 vCPUs (AMD EPYC, Intel Xeon).", "search of the defect's forms with the learned potential PET-MAD, 2 runs (260 atoms): 135 to 210 s each on 16 vCPUs (AMD EPYC, Intel Xeon).", "r²SCAN single point with a search for lower states in our DFT code, 10 runs (260 atoms): 205 to 780 s each on 32 vCPUs (AMD EPYC).", "r²SCAN rough single points on the proposed forms in our DFT code, 5 runs (260 atoms): 85 to 308 s each on 16 vCPUs (AMD EPYC).", "relaxations with a learned potential, and not DFT, 12 runs (260 atoms): 7 to 20 s each on one shared H100.", "r²SCAN relaxation in our DFT code, 4 runs (260 atoms): 18 to 46 s each on one H100.", "r²SCAN single point with a search for lower states in our DFT code (260 atoms): 26 s on one H100.", "HSE06 relaxation in our DFT code, 5 runs (260 atoms): 28 to 61 s each on one H200.", "HSE06 single point with a search for lower states in our DFT code (260 atoms): 1,199 s on 32 vCPUs (AMD EPYC).", "HSE06 relaxation in our DFT code, 13 runs (260 to 520 atoms): 25 to 220 s each on one H100.", "HSE06 single point with a search for lower states in our DFT code, 10 runs (260 atoms): 60 to 735 s each on one H100.", "HSE06 single point with a search for lower states in our DFT code, 4 runs (260 atoms): 58 to 69 s each on one H200.", "HISS single point with a search for lower states in our DFT code, 5 runs (260 atoms): 85 to 125 s each on one H100.", "HISS single point with a search for lower states in our DFT code (260 atoms): 1,479 s on 32 vCPUs (AMD EPYC).", "HISS single point with a search for lower states in our DFT code, 2 runs (260 atoms): 87 to 92 s each on one H200.", "TASK single point with a search for lower states in our DFT code (260 atoms): 20 s on one H100.", "TASK single point with a search for lower states in our DFT code, 7 runs (260 atoms): 177 to 578 s each on 32 vCPUs (AMD EPYC, Intel Xeon)."]}